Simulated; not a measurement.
{"formula": "SrPuN2", "space_group": "R-3m", "property": "band gap", "method": {"name": "HSE06, without phonons or spin–orbit coupling", "program": "dft", "known_error": "We have no test on such magnets, and in our tests on four magnetic dioxides of actinides HSE06 missed the measured gap by 0.3 eV on average."}, "notes": ["Spin–orbit coupling, which is left out, splits the 5f bands of plutonium, and may change this gap markedly.", "HSE06 with spin–orbit coupling isn't set up here for magnets.", "Coordinates of k are in the reciprocal axes of the conventional cell.", "The remaining notes are on the crystal's structure and ground state.", "A partly filled 5f shell has several states in r²SCAN, and a calculation can end in one that is up to 0.1 eV per atom above the lowest, with another gap and another ranking of the magnetic orders.", "r²SCAN puts the filled 5f levels of plutonium too high and the empty ones too low, so the real gap may be much wider than r²SCAN's.", "The ground state's two gaps alone don't show whether spin–orbit coupling has inverted the bands.", "r²SCAN can choose the wrong magnetic order, or give one to a crystal that really has none."], "caution": "The crystal's structure or ground state is in some doubt; see the notes after the results.", "values": {"band_gap_eV": 1.16, "gap_type": "direct", "valence_top_at": "zone-boundary point k = (0, 0.5, 1)", "conduction_bottom_at": "zone-boundary point k = (0, 0.5, 1)", "least_direct_gap_eV": 1.16, "band_gap_with_spin_orbit_eV": null}, "structure": {"cell": {"a": 3.592, "c": 17.732}, "sites": [["Sr", "3a", 0, 0, 0], ["Pu", "3b", 0, 0, 0.5], ["N", "6c", 0, 0, 0.2336]], "relaxed_in": "r²SCAN", "starting_structure": "a calculated one from the Alexandria database"}, "ground_state": {"method": "r²SCAN", "program": "dft", "energy_above_hull_meV_per_atom": 0, "band_gap_eV": 0.33, "band_gap_with_spin_orbit_eV": 0.09, "magnetic_order": "ferromagnetic"}, "notes_on_the_results": {"notes": ["Both edges belong to the majority spin.", "The remaining notes are on the crystal's structure and ground state.", "The ground state's moments on plutonium are the spins alone, without the orbital moments that spin–orbit coupling brings. The real moments on plutonium, and their order, may be quite different, or they may vanish.", "The gap depends on the magnetic order: on the k-points of the final runs in r²SCAN, an order with opposed spins at +5.5 meV per Pu has a gap about 0.4 eV wider than the given order's.", "A run with spin–orbit coupling can settle in several states, so it was started both afresh and from the saved density of a run without the coupling. The start from the density gives the values with the coupling, since it ended 169 meV per Pu atom below the fresh start, which had no gap, or one under 0.05 eV. These starts can't rule out a still lower state. Each run that read the density was on the DFT code, and its time includes a repeat of the run that saved it."]}, "run_times": {"this_property": ["HSE06 single point with band energies, 2 runs (4 atoms, 108 k-points, bands at 1 k-point, spin-polarised): 21 s each on 16 vCPUs.", "PBEsol+U single point, 2 runs (4 atoms, 32 k-points, spin-polarised): 3 s each on 4 vCPUs (AMD EPYC).", "PBEsol+U search for the lowest filling of the orbitals (4 atoms, 32 k-points, spin-polarised, light settings): 6 s on 4 vCPUs (AMD EPYC).", "Together these used 12 vCPU-minutes."]}}